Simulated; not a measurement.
{"formula": "C17H15ClO2", "space_group": "P2_1", "property": "electric field gradients and quadrupole couplings", "method": {"name": "r²SCAN+rVV10", "program": "dft", "known_error": "In our tests on 74 crystals, 83 quadrupole couplings of various elements lay typically 10% from the measured ones, and within 25% four times in five, though small ones can be far off."}, "notes": ["The gradients are for atoms at rest. Vzz is the tensor's principal value of largest size. A coupling is the size of eQVzz/h, for the isotope's tabulated quadrupole moment Q (Stone, IAEA, INDC(NDS)-0833, 2021). A site's number counts its element's sites in the structure's order.", "Our tests had no ²H. Where water or a CH₃, NH₃ or NH₄ group turns, a measured coupling is an average, and can be far smaller.", "The remaining notes are on the crystal's structure and ground state.", "In a crystal of molecules, the gap in r²SCAN+rVV10 was typically 35 to 45% narrower than by G₀W₀ in our tests."], "values": {"sites": {"C1": {"Vzz_1e21_V_per_m2": 2.18, "asymmetry": 0.3}, "C2": {"Vzz_1e21_V_per_m2": -3.62, "asymmetry": 0.14}, "C3": {"Vzz_1e21_V_per_m2": 3.05, "asymmetry": 0.12}, "C4": {"Vzz_1e21_V_per_m2": 2.66, "asymmetry": 0.25}, "C5": {"Vzz_1e21_V_per_m2": -3.78, "asymmetry": 0.54}, "C6": {"Vzz_1e21_V_per_m2": 3.15, "asymmetry": 0.08}, "C7": {"Vzz_1e21_V_per_m2": 5.01, "asymmetry": 0.13}, "C8": {"Vzz_1e21_V_per_m2": 2.02, "asymmetry": 0.4}, "C9": {"Vzz_1e21_V_per_m2": 2.09, "asymmetry": 0.27}, "C10": {"Vzz_1e21_V_per_m2": 1.89, "asymmetry": 0.51}, "C11": {"Vzz_1e21_V_per_m2": 0.61, "asymmetry": 0.11}, "C12": {"Vzz_1e21_V_per_m2": 2.56, "asymmetry": 0.28}, "C13": {"Vzz_1e21_V_per_m2": 2.52, "asymmetry": 0.26}, "C14": {"Vzz_1e21_V_per_m2": 3.13, "asymmetry": 0.2}, "C15": {"Vzz_1e21_V_per_m2": 4.1, "asymmetry": 0.28}, "C16": {"Vzz_1e21_V_per_m2": 3.37, "asymmetry": 0.06}, "C17": {"Vzz_1e21_V_per_m2": 4.35, "asymmetry": 0.18}, "H1": {"Vzz_1e21_V_per_m2": 2.89, "asymmetry": 0.06, "isotope": "2H", "quadrupole_coupling_size_MHz": 0.2, "highest_NQR_line_MHz": 0.153}, "H2": {"Vzz_1e21_V_per_m2": 2.86, "asymmetry": 0.06, "isotope": "2H", "quadrupole_coupling_size_MHz": 0.198, "highest_NQR_line_MHz": 0.151}, "H3": {"Vzz_1e21_V_per_m2": 2.55, "asymmetry": 0.08, "isotope": "2H", "quadrupole_coupling_size_MHz": 0.176, "highest_NQR_line_MHz": 0.136}, "H4": {"Vzz_1e21_V_per_m2": 2.87, "asymmetry": 0.09, "isotope": "2H", "quadrupole_coupling_size_MHz": 0.199, "highest_NQR_line_MHz": 0.154}, "H5": {"Vzz_1e21_V_per_m2": 2.81, "asymmetry": 0.03, "isotope": "2H", "quadrupole_coupling_size_MHz": 0.194, "highest_NQR_line_MHz": 0.147}, "H6": {"Vzz_1e21_V_per_m2": 2.91, "asymmetry": 0.06, "isotope": "2H", "quadrupole_coupling_size_MHz": 0.201, "highest_NQR_line_MHz": 0.154}, "H7": {"Vzz_1e21_V_per_m2": 2.92, "asymmetry": 0.09, "isotope": "2H", "quadrupole_coupling_size_MHz": 0.202, "highest_NQR_line_MHz": 0.156}, "H8": {"Vzz_1e21_V_per_m2": 2.88, "asymmetry": 0.07, "isotope": "2H", "quadrupole_coupling_size_MHz": 0.199, "highest_NQR_line_MHz": 0.153}, "H9": {"Vzz_1e21_V_per_m2": 2.69, "asymmetry": 0.07, "isotope": "2H", "quadrupole_coupling_size_MHz": 0.186, "highest_NQR_line_MHz": 0.143}, "H10": {"Vzz_1e21_V_per_m2": 2.87, "asymmetry": 0.06, "isotope": "2H", "quadrupole_coupling_size_MHz": 0.199, "highest_NQR_line_MHz": 0.152}, "H11": {"Vzz_1e21_V_per_m2": 2.73, "asymmetry": 0.03, "isotope": "2H", "quadrupole_coupling_size_MHz": 0.189, "highest_NQR_line_MHz": 0.143}, "H12": {"Vzz_1e21_V_per_m2": 2.88, "asymmetry": 0.03, "isotope": "2H", "quadrupole_coupling_size_MHz": 0.199, "highest_NQR_line_MHz": 0.151}, "H13": {"Vzz_1e21_V_per_m2": 2.82, "asymmetry": 0.02, "isotope": "2H", "quadrupole_coupling_size_MHz": 0.195, "highest_NQR_line_MHz": 0.148}, "H14": {"Vzz_1e21_V_per_m2": 2.82, "asymmetry": 0.02, "isotope": "2H", "quadrupole_coupling_size_MHz": 0.195, "highest_NQR_line_MHz": 0.147}, "H15": {"Vzz_1e21_V_per_m2": 2.87, "asymmetry": 0.06, "isotope": "2H", "quadrupole_coupling_size_MHz": 0.198, "highest_NQR_line_MHz": 0.152}, "O1": {"Vzz_1e21_V_per_m2": 16.4, "asymmetry": 0.58, "isotope": "17O", "quadrupole_coupling_size_MHz": 10.1, "highest_NQR_line_MHz": 2.87}, "O2": {"Vzz_1e21_V_per_m2": -16.7, "asymmetry": 0.08, "isotope": "17O", "quadrupole_coupling_size_MHz": 10.3, "highest_NQR_line_MHz": 3.1}, "Cl": {"Vzz_1e21_V_per_m2": 34.4, "asymmetry": 0.13, "Vzz_axis": "towards a neighbouring C", "isotope": "35Cl", "quadrupole_coupling_size_MHz": 68.0, "highest_NQR_line_MHz": 34.1}}}, "structure": {"cell": {"a": 3.848, "b": 9.964, "c": 17.113, "beta": 91.04}, "sites": [["C", "2a", -0.0102, -0.0086, 0.1077], ["C", "2a", 0.0958, 0.5885, 0.8366], ["C", "2a", 0.1009, 0.5124, 0.9699], ["C", "2a", 0.0895, 0.3432, 0.345], ["C", "2a", 0.1845, 0.393, 0.418], ["C", "2a", 0.1691, 0.4172, 0.2792], ["C", "2a", 0.1923, 0.9677, 0.2673], ["C", "2a", 0.2875, 0.7019, 0.8596], ["C", "2a", 0.2873, 0.6265, -0.0055], ["C", "2a", 0.3056, 0.5811, 0.1387], ["C", "2a", 0.3193, 1, 0.3489], ["C", "2a", 0.3558, 0.5153, 0.4264], ["C", "2a", 0.3401, 0.5404, 0.2854], ["C", "2a", 0.3811, 0.7198, 0.9369], ["C", "2a", 0.3956, 0.6506, 0.0744], ["C", "2a", 0.4317, 0.588, 0.3599], ["C", "2a", 0.438, 0.6215, 0.216], ["H", "2a", 0.0435, 0.7481, 0.6606], ["H", "2a", 0.0242, 0.4378, 0.0124], ["H", "2a", 0.0243, 0.8792, 0.2654], ["H", "2a", 0.1285, 0.9013, 0.1248], ["H", "2a", 0.1037, 0.0177, 0.3881], ["H", "2a", 0.0977, 0.3759, 0.2228], ["H", "2a", 0.1244, 0.4981, 0.134], ["H", "2a", 0.3659, 0.7727, 0.8151], ["H", "2a", 0.4098, 0.9503, 0.2286], ["H", "2a", 0.4295, 0.5522, 0.4839], ["H", "2a", 0.4299, 0.2354, 0.9161], ["H", "2a", 0.4315, 0.1827, 0.6355], ["H", "2a", 0.4699, 0.9155, 0.3718], ["H", "2a", 0.4862, 0.0886, 0.3488], ["H", "2a", 0.4675, 0.3072, 0.0459], ["O", "2a", -0.0048, 0.0823, 0.2394], ["O", "2a", 0.371, 0.22, 0.7753], ["Cl", "2a", 0.0818, 0.2988, 0.4997]], "relaxed_in": "r²SCAN+rVV10", "starting_structure": "a measured one from the Crystallography Open Database"}, "ground_state": {"method": "r²SCAN+rVV10", "program": "dft", "energy_above_hull_meV_per_atom": 201, "magnetic_order": "none"}, "notes_on_the_results": {"notes": ["Among the atoms of Cl, Vzz lies along 2 different directions.", "By Löwdin's projections, Cl's p orbital along the axis of Vzz holds 1.28 electrons, and the two across it 1.93 each on average. These counts move charge from anions to cations, so they compare only between sites with like neighbours, and to about 0.03 electron. In our tests such counts followed large changes of a gradient, but not always those of about 10%."]}, "run_times": {"this_property": ["r²SCAN+rVV10 single point with electric field gradients (70 atoms, 64 k-points): 28 s on 16 vCPUs (AMD EPYC).", "r²SCAN+rVV10 single point (70 atoms, 64 k-points): 51 s on 16 vCPUs (AMD EPYC).", "Together these used 21 vCPU-minutes."]}}